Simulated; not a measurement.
{"formula": "Cu2InGaSe4", "space_group": "I-4", "property": "thermal expansion", "method": {"name": "the quasi-harmonic approximation to first order (Grüneisen's relation), by finite displacements in r²SCAN", "program": "The DFT code for the forces and stresses, with our own scripts for the phonons and their sums", "known_error": "In our test of r²SCAN on 31 insulators without moments, mostly simple and all bonded in three dimensions, the mean coefficient near 300 K was typically 9% from the measured one, and nine in ten were within 20%, while the seven whose axes were compared, all uniaxial, were typically 1 × 10⁻⁶/K off along an axis and 4 at worst, which a crystal that expands more may exceed."}, "notes": ["The phonons are frozen waves at 3 special wavevectors, in supercells of up to 32 atoms, with the crystal pulled and pushed by up to 0.8%.", "The modes and the stiffness are kept as at 0 K, so above 300 K a real crystal's coefficient usually rises further than these do.", "The full quasi-harmonic approximation, which lets the crystal soften as it swells, tends to overshoot in insulators. Here the full approximation takes each frequency as a straight line in the strain. In our test on seven cubic crystals, a fifth to a third of its rise over the first-order value came from that simplification.", "The listed modes are at the volume of 0 K, and their Grüneisen parameters are for pressure from all sides. A single mode's is less sure than a group's, above all at a low frequency.", "Left out are defects, melting and other changes of phase, and any anharmonicity beyond the modes' shift with strain.", "A mean coefficient is over the directions, and at one temperature unless a range is named. The bulk moduli are Reuss's bound. Those at 0 and 300 K are the static lattice's at those temperatures' volumes, so they have only the softening that comes from swelling. The modes are grouped by frequency, and their Grüneisen parameters are weighted by heat capacity. Those, the thermal pressures and any compliances are at the volume of 0 K with zero-point motion, and the mean coefficient is the thermal pressure over three times the modulus there.", "Wavevectors q are in the reciprocal axes of the conventional cell.", "The remaining notes are on the crystal's structure and ground state.", "r²SCAN puts Cu's and Ag's filled d levels too high, so such a compound's gap is typically 0.6 to 1.1 eV too narrow, and can close."], "values": {"mean_linear_expansion_at_300_K_1e-6_per_K": 9.4, "expansion_by_axis_at_300_K_1e-6_per_K": {"a": 10.0, "b": 10.0, "c": 8.2}, "thermal_pressure_by_axis_at_300_K_MPa_per_K": {"a": 1.8, "b": 1.8, "c": 1.8}, "compliances_at_0_K_per_TPa": {"S11 + S12": 13.7, "S13": -8.4, "S33": 21.8}, "mean_linear_expansion_by_temperature_1e-6_per_K": {"100 K": 5.4, "200 K": 8.6, "300 K": 9.4, "400 K": 9.7, "500 K": 9.8, "700 K": 10.0, "1000 K": 10.0, "1300 K": 10.1}, "mean_linear_expansion_from_300_to_1000_K_1e-6_per_K": 9.9, "fully_quasi_harmonic_expansion_at_300_K_1e-6_per_K": 9.9, "mean_gruneisen_parameter_at_300_K": 1.06, "mean_frequency_by_third_of_the_modes_cm-1": {"lowest": 63, "middle": 154, "highest": 215}, "gruneisen_parameter_by_third_of_the_modes": {"lowest": -0.4, "middle": 2.0, "highest": 1.7}, "part_of_mean_expansion_by_third_of_the_modes_1e-6_per_K": {"lowest": -1.2, "middle": 5.9, "highest": 4.7}, "thermal_pressure_at_300_K_MPa_per_K": 1.8, "zero_point_swelling_percent_of_volume": 0.43, "volume_at_300_K_Å3_per_atom": 23.4, "density_at_300_K_g_per_cm3": 5.57, "static_bulk_modulus_GPa": 65, "bulk_modulus_at_0_K_GPa": 64, "bulk_modulus_at_300_K_GPa": 63, "heat_capacity_at_constant_pressure_at_300_K_J_per_K_mol_atoms": 24.0, "specific_heat_at_300_K_J_per_g_K": 0.306, "calculated_wavevectors": [{"at": "q = (1/4, 1/4, 1/2)", "percent_of_zone": 50.0, "modes_as_cm-1_and_gruneisen_parameter": [[39, -0.8], [40, -0.8], [58, -1.0], [61, -0.8], [63, -0.8], [76, 0.0], [78, 0.0], [84, 0.3], [104, 1.3], [133, 2.0], [138, 1.9], [143, 1.8], [174, 2.43], [176, 2.2], [178, 2.18], [184, 2.38], [187, 2.41], [190, 1.93], [208, 1.44], [214, 1.49], [220, 1.49], [229, 1.54], [233, 1.52], [244, 1.42]]}, {"at": "q = (1/4, 1/4, 0)", "percent_of_zone": 25.0, "modes_as_cm-1_and_gruneisen_parameter": [[33, -0.6], [48, 0.1], [58, -0.8], [60, -0.8], [66, -0.5], [75, 0.1], [78, 0.8], [83, 0.4], [89, 0.4], [133, 2.0], [140, 2.1], [152, 1.9], [173, 2.16], [177, 1.98], [178, 2.48], [184, 2.37], [187, 2.06], [187, 2.05], [208, 1.44], [213, 1.52], [221, 1.55], [226, 1.61], [232, 1.56], [245, 1.42]]}, {"at": "q = (1/4, 1/4, 1)", "percent_of_zone": 25.0, "modes_as_cm-1_and_gruneisen_parameter": [[50, -1.1], [55, -0.4], [57, -0.5], [60, -0.1], [63, -0.6], [68, -0.4], [74, -0.1], [78, -0.1], [122, 1.4], [128, 1.4], [134, 2.0], [139, 2.2], [175, 2.57], [175, 2.25], [178, 2.19], [187, 2.35], [188, 2.21], [190, 2.24], [208, 1.44], [214, 1.49], [218, 1.4], [232, 1.46], [234, 1.48], [242, 1.44]]}]}, "structure": {"cell": {"a": 5.702, "c": 11.402}, "sites": [["Cu", "2a", 0, 0, 0], ["Cu", "2c", 0, 0.5, 0.25], ["In", "2b", 0, 0, 0.5], ["Ga", "2d", 0, 0.5, 0.75], ["Se", "8g", 0.2337, 0.2356, 0.1309]], "relaxed_in": "r²SCAN", "starting_structure": "a calculated one from the Materials Project"}, "ground_state": {"method": "r²SCAN", "program": "dft", "energy_above_hull_meV_per_atom": 4, "magnetic_order": "none"}, "notes_on_the_results": {"notes": ["As a check, a set that samples the zone more coarsely (3 special wavevectors, in supercells of up to 16 atoms) gives a mean coefficient of 9.3 × 10⁻⁶/K and a mean Grüneisen parameter of 1.05, both at 300 K. Along an axis the two sets' coefficients differ by up to 0.1 × 10⁻⁶/K. Both sets were chosen by the learned potentials PET-OMAD and PET-MAD, which give 8.2 and 8.1 × 10⁻⁶/K for the mean coefficient at 300 K, on structures that the potentials relaxed and DFT didn't.", "In the coarser set of wavevectors, the Grüneisen parameters of the groups of modes differ by up to 0.09, and their mean frequencies by up to 1%.", "Modes with a negative Grüneisen parameter cancel 13% of what the rest adds to the mean coefficient. In the coarser set that share is 15%.", "In DFT the crystal has no imaginary mode at the wavevectors that were calculated for these numbers, near the volume that zero-point motion gives it. It is stable throughout the zone in the learned potentials PET-OMAD, PET-MAD and PET-OMat, on structures that the potentials relaxed and DFT didn't.", "A separate calculation of its harmonic spectrum, by frozen waves, found no imaginary mode at its own wavevectors."]}, "run_times": {"this_property": ["The learned potential PET-OMAD, relaxation, and quasi-harmonic phonons in supercells (8-atom unit cell): 84 s on 4 vCPUs (AMD EPYC).", "The learned potential PET-MAD, relaxation, and quasi-harmonic phonons in supercells (8-atom unit cell): 2.2 min on 4 vCPUs (AMD EPYC).", "The learned potential PET-OMat, relaxation, and quasi-harmonic phonons in supercells (8-atom unit cell): 88 s on 4 vCPUs (AMD EPYC).", "r²SCAN single point, 16 runs (8 atoms, 300 k-points): 36 to 53 s each on 4 vCPUs (Intel Xeon), summing to 12 min.", "r²SCAN single point, 368 runs: from 19 s (16 atoms, 144 k-points) to 3.7 min (32 atoms, 80 k-points) on 16 vCPUs, summing to 6.6 h.", "Together these used 106 vCPU-hours."]}}